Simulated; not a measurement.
{"formula": "Hf2N2S", "space_group": "Immm", "property": "point defect", "of": {"defect": "Si on N's site"}, "method": {"name": "HSE06 supercell at one k-point, with the atoms held where r²SCAN left them after a search in PBEsol, and corrected for its size", "program": "VASP 6.6.1, with our DFT code for the band gap and the permittivities, and pydefect 0.10.1 for the correction"}, "notes": ["Charges from +3 to −1 were calculated, in a supercell of 60 atoms whose images lie 10.7 Å apart. There, at one mean-value k-point, away from Γ, VASP relaxed 17 defect structures with PBEsol, and then, with r²SCAN, the best at each charge that the defect held. A relaxation stops, often at its first step in the second functional, once it is predicted to gain under 4 meV more in the first or 8 meV in the second, and that gain is counted. One that runs out of steps may have up to 50 meV left. The size correction (after Kumagai and Oba) uses a static permittivity of 11 to 45 by axis.", "The remaining notes are on the crystal's structure and ground state.", "A real form can lie above another if it is made at high pressure or temperature. DFT can also misrank two forms, as r²SCAN puts rutile above anatase, and hcp Co above bcc.", "The gap in r²SCAN is typically 20 to 30% too narrow, by our tests."], "caution": "Some of these results are doubtful; see the notes after them.", "values": {"host_band_gap_eV": 3.2, "stable_charges": [3, 2, -1], "further_charges_may_be_stable": true, "transition_levels": [{"charges": "+3/+2", "above_valence_band_eV": 1.55, "below_conduction_band_eV": 1.66}, {"charges": "+2/-1", "above_valence_band_eV": 1.84, "below_conduction_band_eV": 1.36}]}, "structure": {"cell": {"a": 3.504, "b": 4.13, "c": 11.454}, "sites": [["Hf", "4i", 0, 0, 0.174], ["N", "4j", 0.5, 0, 0.2786], ["S", "2b", 0, 0.5, 0.5]], "relaxed_in": "r²SCAN", "starting_structure": "a calculated one from the Materials Project"}, "ground_state": {"method": "r²SCAN", "program": "our DFT code", "energy_above_hull_meV_per_atom": 44, "magnetic_order": "none"}, "notes_on_the_results": {"notes": ["VASP then ran HSE06 on five of the defect's structures and on the perfect cell, with the atoms held. Those are the states that were stable in r²SCAN or might become so, and the hybrid hasn't tested any other charge. The valence-band top is the perfect cell's highest level, moved by r²SCAN's step from its k-point to the true top, and the gap of 3.2 eV is HSE06's by our DFT code. These values leave out spin–orbit coupling, which hardly changes the ground state's gap.", "As the Fermi level rises through the gap, the defect's charge goes from +3 to +2, then −1. (+3/+2) lies 1.55 eV above the valence-band top and 1.66 eV below the conduction-band bottom. (+2/−1) lies 1.84 eV above the valence-band top and 1.36 eV below the conduction-band bottom. It takes more than one electron at once (negative U), and there the charge +1 lies 0.31 eV higher and 0 lies 0.21 eV higher.", "Counting from the valence-band top, the study from r²SCAN's energies, in the same gap, has (+3/+2) at 1.47 eV; (+2/−1) at 1.75 eV.", "At a charge of −1, it has 4 Hf at 2.41 to 2.63 Å, where N had 4 Hf at 2.13 Å, and lies 1.0 Å off the site. At a charge of +2, with one unpaired electron and 62% of the atoms' spin on four Hf, it has 2 S at 2.38 Å, where N had 4 Hf at 2.13 Å (of which 4 Hf are now 2.91 to 4.33 Å away), and lies 2.4 Å off the site. At a charge of +3, it has 2 S at 2.37 Å, where N had 4 Hf at 2.13 Å (of which 4 Hf are now 2.92 to 4.31 Å away), and lies 2.4 Å off the site.", "No charge more positive than +3 was calculated, though it may reach one, so a level may be missing. At a charge of +2 and +3 it has moved so far that it is really an interstitial beside a vacancy. Only the nearest neighbours are listed, so longer bonds may be left out.", "HSE06 often makes so wide a gap too narrow, by a few tenths of an eV or, in the widest, by over 2 eV, so levels may lie further from one edge or both than is given, and one just inside the true gap may be missed.", "The remaining notes are on the crystal's structure and ground state.", "The crystal lies 44 meV per atom above another structure of this formula, one built by analogy with a form of Zr₂N₂S, in space group P6_3/mmc."], "on_the_method": {"known_error": "Only two deep acceptors' levels were checked, which were 0.06 and 0.13 eV deeper than measured."}}, "run_times": {"this_property": ["Our DFT code, r²SCAN single point (5 atoms, 144 k-points): 6 s on 4 vCPUs (AMD EPYC).", "Our DFT code, HSE06 single point with band energies (5 atoms, 144 k-points, bands at 3 k-points): 44 s on 16 vCPUs (AMD EPYC).", "Our DFT code, r²SCAN single point with band energies (5 atoms, 243 k-points, bands at 4 k-points): 6 s on 4 vCPUs (AMD EPYC).", "Our DFT code, r²SCAN DFPT Γ-point phonons, permittivity and Born charges with their ground state (5 atoms, 200 k-points, further k-points of its own for the field's response): 25 s on 16 vCPUs (AMD EPYC).", "pydefect, finite-size charge corrections, 23 runs: 2 to 10 s each on 4 vCPUs, summing to 68 s.", "Its runs, timed or not, include those on the perfect crystal, and the semilocal search for the defect's structures."]}}